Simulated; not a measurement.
{"formula": "Ba6Ca6Mg(CO3)13", "space_group": "R3", "property": "effective masses", "method": {"name": "r²SCAN without spin–orbit coupling or phonons, as the bare bands' conductivity masses, averaged over each edge's carriers at 300 K", "program": "The DFT code and BoltzTraP2 26.3.1", "known_error": "We have no test on bands as narrow as its holes', whose masses depend strongly on the functional, and whose real carriers often hop as small polarons, while in our tests the electrons' masses of 12 semiconductors were 8% off HSE06's."}, "notes": ["A carrier's mass is the harmonic mean over directions.", "The distance to the next band is the least at one k-point, among the states within 0.1 eV of the edge.", "A density-of-states mass gives the effective density of states at 300 K, and can lie under the conductivity mass where a band isn't parabolic.", "Values are capped at 50 mₑ. A heavier mass is only rough, and the interpolation's noise can make it far too light.", "Coordinates of k are in the reciprocal axes of the conventional cell.", "The remaining notes are on the crystal's structure and ground state.", "The gap in r²SCAN is typically 20 to 30% too narrow, by our tests."], "structure": {"cell": {"a": 18.304, "c": 8.646}, "sites": [["Ba", "9b", 0.053, 0.1749, 0], ["Ba", "9b", 0.1812, 0.1267, 0.4033], ["Ca", "9b", -0.0004, 0.579, 0.3449], ["Ca", "9b", 0.0877, 0.3357, 0.393], ["Mg", "3a", 0, 0, 0.6819], ["C", "3a", 0, 0, 0.1645], ["C", "9b", 0.0284, 0.5955, 0.843], ["C", "9b", 0.0515, 0.1807, 0.5534], ["C", "9b", 0.1003, 0.3634, 0.8982], ["C", "9b", 0.1807, 0.1286, 0.8344], ["O", "9b", 0.0028, 0.5188, 0.8794], ["O", "9b", 0.0059, 0.8008, 0.8124], ["O", "9b", 0.0186, 0.7922, 0.1532], ["O", "9b", 0.0214, 0.309, 0.9205], ["O", "9b", 0.0333, 0.103, 0.5381], ["O", "9b", 0.0452, 0.687, 0.153], ["O", "9b", 0.0789, 0.0555, 0.1618], ["O", "9b", 0.0931, 0.5528, 0.1861], ["O", "9b", 0.1046, 0.0675, 0.8184], ["O", "9b", 0.1247, 0.4421, 0.9189], ["O", "9b", 0.1352, 0.4631, 0.2579], ["O", "9b", 0.1529, 0.3391, 0.8652], ["O", "9b", 0.208, 0.4285, 0.5495]], "relaxed_in": "r²SCAN", "starting_structure": "a calculated one from the Materials Project"}, "values": {"electron_mass_mₑ": 2.8, "electron_masses_by_direction_mₑ": {"in the ab plane": 2.2, "along c": 5.9}, "electron_density_of_states_mass_mₑ": 3.8, "effective_density_of_conduction_states_at_300_K_per_cm3": 1.8e+20, "conduction_bottom_at": "near k = (0, 0, 0.6)", "distance_to_the_next_conduction_band_eV": 0.08, "hole_mass_mₑ": 19, "hole_masses_by_direction_mₑ": {"in the ab plane": 14, "along c": "over 50"}, "hole_density_of_states_mass_mₑ": 7.9, "effective_density_of_valence_states_at_300_K_per_cm3": 5.6e+20, "valence_top_at": "zone-boundary point k = (0, 1, 0.5)", "distance_to_the_next_valence_band_eV": 0.15}, "ground_state": {"method": "r²SCAN", "program": "dft", "energy_above_hull_meV_per_atom": 2, "magnetic_order": "none"}, "notes_on_the_results": {"notes": ["Holes, whose edge lies at the zone-boundary point k = (0, 1, 0.5): 13.6 mₑ in the ab plane and 130 along c, with a harmonic mean of 19.4. Their density-of-states mass, with all bands and valleys, is 7.95 mₑ. At the edge's own wavevector, the next band lies 0.24 eV lower. Among the states within 0.1 eV of the edge, that vertical distance falls to about 0.15 eV."]}, "run_times": {"this_property": ["r²SCAN single point with band energies, 6 runs (65 atoms, 3×3×3 k-mesh): from 19 s (bands at 1 k-point) to 6.8 min (bands at 320 k-points) on 16 vCPUs (AMD EPYC), summing to 19 min.", "BoltzTraP2, band interpolation and Boltzmann transport (65 atoms, 13 bands, 263 irreducible k-points): 4 s on 4 vCPUs (AMD EPYC).", "Together these used 5.1 vCPU-hours."]}}